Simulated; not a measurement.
{"formula": "RbH", "space_group": "Fm-3m", "property": "refractive index and optical absorption", "method": {"name": "r²SCAN+rVV10 by independent particles, moved to HSE06's gap, without excitons, local fields, phonons or spin–orbit coupling", "program": "dft", "known_error": "In our tests on 54 crystals with direct gaps over 1.2 eV, it missed the refractive index measured below the gap by 3% on average, while Abbe numbers were about a quarter too high, and absorption near the edge was often only half the measured."}, "notes": ["The onsets share the error of HSE06's gap. In our tests on 150 semiconductors to which it gave 1 to 4 eV, HSE06 missed the measured gap by 0.3 eV on average, and was up to about 1 eV too narrow in ionic ones.", "The remaining notes are on the crystal's structure and ground state.", "The gap in r²SCAN+rVV10 is typically 20 to 30% too narrow, by our tests."], "caution": "The crystal's structure or ground state is in some doubt; see the notes after the results.", "values": {"refractive_index_at_long_wavelengths": 1.62, "electronic_permittivity": 2.61, "refractive_index_at_589_nm": 1.66, "abbe_number": 17, "onset_of_direct_absorption_at_1_per_μm_eV": 3.9, "onset_above_band_gap_eV": 0.0, "onset_of_direct_absorption_at_10_per_μm_eV": 4.1, "direct_absorption_at_589_nm_per_μm": 0, "efficiency_of_an_ideal_solar_cell_0.5_μm_thick_by_direct_absorption_percent": 0.1}, "structure": {"cell": {"a": 5.948}, "sites": [["Rb", "4a", 0, 0, 0], ["H", "4b", 0.5, 0.5, 0.5]], "relaxed_in": "r²SCAN+rVV10", "starting_structure": "a measured one, of the deuterated compound, from the Crystallography Open Database"}, "measured": ["The measured optical gap is 4.91 eV, at an unstated temperature, by optical transmission, taken here to be of the form with space group Fm-3m (Ghandehari et al., Modern Physics Letters B, 1995).", "A measured optical gap includes the effect of vibrations, which usually narrow it, by as much as 1 eV in the widest gaps. The exciton's binding lowers it too, and only some calculations include that. It can lie above a calculated one where the gap is indirect or forbidden, or where it is read from a Tauc plot, which depends on the kind of transition that is assumed."], "ground_state": {"method": "r²SCAN+rVV10", "program": "dft", "energy_above_hull_meV_per_atom": 0, "magnetic_order": "none"}, "notes_on_the_results": {"notes": ["Every transition is moved up by 0.67 eV, which makes the least direct gap 3.90 eV, as in HSE06. That is also its band gap.", "The transition across r²SCAN+rVV10's least direct gap, at L, is allowed: its Kane energy 2|p|²/m is 2.20 eV, as a mean over polarisations.", "Up to 11 eV, the mean ε₂, smoothed, has peaks of 2.6 at 5.4 eV, 3.2 at 6.8 eV, 3.5 at 8.5 eV and 1.3 at 10.0 eV.", "The remaining notes are on the crystal's structure and ground state.", "Learned potentials relaxed some other structures of this formula and put them higher, and DFT didn't calculate them, so one may still be lower."]}, "run_times": {"this_property": ["HSE06 single point with band energies (2 atoms, 5×5×5 k-mesh, bands at 2 k-points): 5 s on 16 vCPUs (AMD EPYC).", "r²SCAN+rVV10 single point with independent-particle optics, 2 runs (2 atoms, 7×7×7 k-mesh): 5 s (11 empty bands) and 5 s (1 k-point for the optics, 6 empty bands) on 4 vCPUs.", "Together these used 2.0 vCPU-minutes."]}}